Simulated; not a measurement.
{"formula": "RbK2InCl4", "space_group": "P2/m", "property": "Bader charges", "method": {"name": "r²SCAN+rVV10, with Bader's analysis of the density", "program": "our DFT code", "known_error": "In our tests on over 100 crystals, our DFT code's and VASP's mean charges of an element differed by 0.01 e in the median, and by about 0.3 e at most, in perchlorates, where our DFT code's match a calculation with all the electrons."}, "notes": ["A Bader charge is not an oxidation state: in a salt it's usually smaller, and in an alloy it also counts how the atoms share the space.", "Our own script averages the atoms' charges, and gives any maximum of the density on a bond between two like atoms of a non-metal or metalloid to those atoms.", "The remaining notes are on the crystal's structure and ground state.", "The gap of a halide in r²SCAN+rVV10 is typically 25 to 35% too narrow, by our tests."], "structure": {"cell": {"a": 7.714, "b": 4.464, "c": 7.82, "beta": 109.2}, "sites": [["Rb", "1a", 0, 0, 0], ["K", "1f", 0, 0.5, 0.5], ["K", "1g", 0.5, 0, 0.5], ["In", "1e", 0.5, 0.5, 0], ["Cl", "2m", 0.2492, 0, 0.7394], ["Cl", "2n", 0.2574, 0.5, 0.2618]], "relaxed_in": "r²SCAN+rVV10", "starting_structure": "a calculated one from the Alexandria database"}, "values": {"mean_charges_e": {"Rb": 0.85, "K": 0.85, "In": 0.77, "Cl": -0.83}, "mean_basin_volumes_Å3": {"Rb": 27.9, "K": 21.3, "In": 32.4, "Cl": 37.8}}, "ground_state": {"method": "r²SCAN+rVV10", "program": "our DFT code", "energy_above_hull_meV_per_atom": 53, "magnetic_order": "none"}, "run_times": {"this_property": ["Our DFT code, r²SCAN+rVV10 single point with Bader charges (8 atoms, 144 k-points): 23 s on 4 vCPUs (Intel Xeon)."]}}